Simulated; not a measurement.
{"formula": "Sr7Mn4O15", "space_group": "P2_1/c", "property": "electric field gradients and quadrupole couplings", "method": {"name": "r²SCAN+U (U = 1.7 eV on Mn)", "program": "dft", "known_error": "In our tests on 74 crystals, none a known magnet or with a U, 83 quadrupole couplings lay typically 10% from the measured ones, but small ones can be far off, and in four salts with nearly degenerate d orbitals Fe's Mössbauer splittings were mostly 1.6 to 3 times too large."}, "notes": ["The gradients are for atoms at rest. Vzz is the tensor's principal value of largest size. A coupling is the size of eQVzz/h, for the isotope's tabulated quadrupole moment Q (Stone, IAEA, INDC(NDS)-0833, 2021). A site's number counts its element's sites in the structure's order.", "The gradients are those of the magnetic state, whose order, uneven filling of the orbitals or slight distortion can give a site a gradient or an asymmetry that the structure's symmetry forbids. Where it makes a site's atoms differ, the largest is given. An NQR line leaves out the hyperfine field of that order, which would split it.", "The remaining notes are on the crystal's structure and ground state.", "In our tests on oxides, the gap in r²SCAN with a U missed measured ones by 0.5 eV on average, and was about as often too wide as too narrow.", "r²SCAN+U can choose the wrong magnetic order, or give one to a crystal that really has none."], "values": {"sites": {"Sr1": {"Vzz_1e21_V_per_m2": 7.23, "asymmetry": 0.53, "isotope": "87Sr", "quadrupole_coupling_size_MHz": 53.3, "highest_NQR_line_MHz": 8.69}, "Sr2": {"Vzz_1e21_V_per_m2": 3.37, "asymmetry": 0.62, "isotope": "87Sr", "quadrupole_coupling_size_MHz": 24.9, "highest_NQR_line_MHz": 4.01}, "Sr3": {"Vzz_1e21_V_per_m2": 7.87, "asymmetry": 0.73, "isotope": "87Sr", "quadrupole_coupling_size_MHz": 58.1, "highest_NQR_line_MHz": 9.25}, "Sr4": {"Vzz_1e21_V_per_m2": -6.69, "asymmetry": 0.64, "isotope": "87Sr", "quadrupole_coupling_size_MHz": 49.3, "highest_NQR_line_MHz": 7.95}, "Mn1": {"Vzz_1e21_V_per_m2": -0.93, "asymmetry": 0.29, "Vzz_axis": "towards a neighbouring O", "isotope": "55Mn", "quadrupole_coupling_size_MHz": 7.42, "highest_NQR_line_MHz": 2.19}, "Mn2": {"Vzz_1e21_V_per_m2": -0.87, "asymmetry": 0.78, "Vzz_axis": "towards a neighbouring O", "isotope": "55Mn", "quadrupole_coupling_size_MHz": 6.97, "highest_NQR_line_MHz": 1.91}, "O1": {"Vzz_1e21_V_per_m2": 9.84, "asymmetry": 0.18, "isotope": "17O", "quadrupole_coupling_size_MHz": 6.09, "highest_NQR_line_MHz": 1.81}, "O2": {"Vzz_1e21_V_per_m2": -7.05, "asymmetry": 0.39, "isotope": "17O", "quadrupole_coupling_size_MHz": 4.37, "highest_NQR_line_MHz": 1.27}, "O3": {"Vzz_1e21_V_per_m2": 7.0, "asymmetry": 0.19, "isotope": "17O", "quadrupole_coupling_size_MHz": 4.33, "highest_NQR_line_MHz": 1.29}, "O4": {"Vzz_1e21_V_per_m2": -7.2, "asymmetry": 0.45, "isotope": "17O", "quadrupole_coupling_size_MHz": 4.46, "highest_NQR_line_MHz": 1.29}, "O5": {"Vzz_1e21_V_per_m2": 9.56, "asymmetry": 0.16, "isotope": "17O", "quadrupole_coupling_size_MHz": 5.92, "highest_NQR_line_MHz": 1.77}, "O6": {"Vzz_1e21_V_per_m2": -6.67, "asymmetry": 0.5, "isotope": "17O", "quadrupole_coupling_size_MHz": 4.13, "highest_NQR_line_MHz": 1.18}, "O7": {"Vzz_1e21_V_per_m2": 7.42, "asymmetry": 0.16, "isotope": "17O", "quadrupole_coupling_size_MHz": 4.59, "highest_NQR_line_MHz": 1.37}, "O8": {"Vzz_1e21_V_per_m2": 6.84, "asymmetry": 0.21, "isotope": "17O", "quadrupole_coupling_size_MHz": 4.23, "highest_NQR_line_MHz": 1.26}}}, "structure": {"cell": {"a": 6.821, "b": 9.629, "c": 10.378, "beta": 91.85}, "sites": [["Sr", "2a", 0, 0, 0], ["Sr", "4e", 0.1493, 0.1497, 0.303], ["Sr", "4e", 0.3223, 0.0026, 0.6677], ["Sr", "4e", 0.4982, 0.6859, 0.4655], ["Mn", "4e", 0.0758, 0.666, 0.9259], ["Mn", "4e", 0.2784, 0.6693, 0.7212], ["O", "2c", 0, 0, 0.5], ["O", "4e", 0.007, 0.6008, 0.7537], ["O", "4e", 0.1629, 0.245, 0.5479], ["O", "4e", 0.1784, 0.6754, 0.3377], ["O", "4e", 0.1831, 0.7246, 0.083], ["O", "4e", 0.3372, 0.5818, 0.8842], ["O", "4e", 0.3396, 0.5185, 0.6237], ["O", "4e", 0.476, 0.2473, 0.7879]], "relaxed_in": "r²SCAN+U (U = 1.7 eV on Mn)", "starting_structure": "a calculated one from the Materials Project"}, "ground_state": {"method": "r²SCAN+U", "program": "dft", "energy_above_hull_meV_per_atom": 0, "magnetic_order": "antiferromagnetic"}, "notes_on_the_results": {"notes": ["By Löwdin's projections, Mn1's d orbitals hold 5.02 electrons, and dxy + dx²−y² − (dxz + dyz)/2 − dz² is −0.05, with z along the axis of Vzz; Mn2's d orbitals hold 5.03 electrons, and dxy + dx²−y² − (dxz + dyz)/2 − dz² is −0.02, with z along the axis of Vzz. These counts move charge from anions to cations, so they compare only between sites with like neighbours, and to about 0.03 electron. A positive imbalance makes Vzz more positive, but uneven p orbitals, which aren't counted, often outweigh it."]}, "run_times": {"this_property": ["r²SCAN+U single point with electric field gradients (52 atoms, 60 k-points, spin-polarised): 3.1 min on 16 vCPUs (AMD EPYC).", "r²SCAN+U single point (52 atoms, 60 k-points, spin-polarised): 3.0 min on 16 vCPUs (AMD EPYC).", "Together these used 98 vCPU-minutes."]}}